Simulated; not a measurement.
{"formula": "GdRh2", "space_group": "Fd-3m", "property": "Bader charges", "method": {"name": "r²SCAN, with Bader's analysis of the density", "program": "our DFT code", "known_error": "In our tests on over 100 crystals, our DFT code's and VASP's mean charges of an element differed by 0.01 e in the median, and by about 0.3 e at most, in perchlorates, where our DFT code's match a calculation with all the electrons."}, "notes": ["A Bader charge is not an oxidation state: in a salt it's usually smaller, and in an alloy it also counts how the atoms share the space.", "Our own script averages the atoms' charges, and gives any maximum of the density on a bond between two like atoms of a non-metal or metalloid to those atoms.", "Electrons between the atoms, as in an electride, count as an atom's unless the density has a maximum there.", "The remaining notes are on the crystal's structure and ground state.", "r²SCAN can choose the wrong magnetic order in a metal."], "structure": {"origin_choice": 2, "cell": {"a": 7.523}, "sites": [["Gd", "8a", 0.125, 0.125, 0.125], ["Rh", "16d", 0.5, 0.5, 0.5]], "relaxed_in": "r²SCAN", "starting_structure": "a calculated one from the Materials Project"}, "values": {"mean_charges_e": {"Gd": 1.49, "Rh": -0.74}, "mean_basin_volumes_Å3": {"Gd": 16.4, "Rh": 18.4}}, "ground_state": {"method": "r²SCAN", "program": "our DFT code", "energy_above_hull_meV_per_atom": 0, "magnetic_order": "ferromagnetic"}, "run_times": {"this_property": ["Our DFT code, r²SCAN single point with Bader charges (6 atoms, 1,024 k-points, spin-polarised): 35 s on 4 vCPUs (AMD EPYC)."]}}